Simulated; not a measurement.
{"formula": "CdZn3O4", "space_group": "P3m1", "property": "effective masses", "method": {"name": "r²SCAN without spin–orbit coupling or phonons, as the bare bands' conductivity masses, averaged over each edge's carriers at 300 K", "program": "The DFT code and BoltzTraP2 26.3.1"}, "notes": ["A carrier's mass is the harmonic mean over directions.", "The distance to the next band is the least at one k-point, among the states within 0.1 eV of the edge.", "The remaining notes are on the crystal's structure and ground state.", "The gap of an oxide of Zn, Cd, In or tetravalent Sn in r²SCAN is often half the real one."], "caution": "Some of these results are doubtful; see the notes after them.", "values": {"electron_mass_mₑ": 0.16, "electron_masses_by_direction_mₑ": {"in the ab plane": 0.17, "along c": 0.16}, "electron_density_of_states_mass_mₑ": 0.15, "effective_density_of_conduction_states_at_300_K_per_cm3": 1.5e+18, "conduction_bottom_at": "Γ", "distance_to_the_next_conduction_band_eV": 2.36, "hole_mass_mₑ": 2.5, "hole_masses_by_direction_mₑ": {"in the ab plane": 1.8, "along c": 15}, "hole_density_of_states_mass_mₑ": 4.2, "effective_density_of_valence_states_at_300_K_per_cm3": 2.1e+20, "valence_top_at": "Γ", "distance_to_the_next_valence_band_eV": 0.0}, "structure": {"cell": {"a": 3.299, "c": 10.877}, "sites": [["Cd", "1a", 0, 0, 0], ["Zn", "1a", 0, 0, 0.4951], ["Zn", "1b", "1/3", "2/3", 0.2587], ["Zn", "1b", "1/3", "2/3", 0.7311], ["O", "1a", 0, 0, 0.2029], ["O", "1a", 0, 0, 0.6755], ["O", "1b", "1/3", "2/3", 0.4393], ["O", "1b", "1/3", "2/3", 0.9098]], "relaxed_in": "r²SCAN", "starting_structure": "a calculated one from the Materials Project"}, "ground_state": {"method": "r²SCAN", "program": "dft", "energy_above_hull_meV_per_atom": 56, "magnetic_order": "none"}, "notes_on_the_results": {"notes": ["Two bands meet at the valence top.", "The gap of these bands, 0.59 eV, is well under HSE06's with spin–orbit coupling, 1.69, so a light band's mass is probably too light.", "The remaining notes are on the crystal's structure and ground state.", "Another structure of this formula, one from Alexandria in space group Pmn2_1, lies 31 meV per atom below the crystal."], "on_the_method": {"known_error": "These bands' gap is far from HSE06's, which our tests don't cover, and a light band's mass can then be off by a factor of two or more."}}, "run_times": {"this_property": ["r²SCAN single point with band energies, 4 runs (8 atoms, 225 k-points): from 8 s (bands at 36 k-points) to 14 s (bands at 87 k-points) on 4 vCPUs (AMD EPYC), summing to 45 s.", "r²SCAN single point with band energies, 2 runs (8 atoms, 225 k-points, bands at 320 k-points): 7 to 12 s each on 16 vCPUs (AMD EPYC).", "BoltzTraP2, band interpolation and Boltzmann transport (8 atoms, 6 bands, 245 irreducible k-points): 31 s on 4 vCPUs (Intel Xeon).", "Together these used 10 vCPU-minutes."]}}